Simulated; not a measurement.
{"formula": "Lu1.8Sc0.2Si2O7", "space_group": "C2/m", "property": "random alloy", "of": {"alloy": "(Lu1-xScx)2Si2O7", "x": 0.1}, "method": {"name": "r²SCAN on a special quasirandom cell of 110 atoms, at 0 K and without the entropy of mixing; the gap is HSE06's without spin–orbit coupling, self-consistent on one k-point, plus what a dense mesh adds in the end members, and with degenerate band edges averaged", "program": "The DFT code, and icet 4.0 for the arrangement"}, "notes": ["In our tests two codes' mixing energies differed by up to 1.3 meV per atom, which here would be 0.08 eV in the interaction parameter.", "The cell holds only 2 Sc atoms, so it is a rough stand-in for a random alloy, above all for the bowing.", "The distances are means over each shared site's 6 nearest atoms."], "caution": "Some of these results are doubtful; see the notes after them.", "structure": {"cell": {"a": 6.735, "b": 8.792, "c": 4.722, "beta": 102.12}, "sites": [[{"Lu": 0.9, "Sc": 0.1}, "4g", 0, 0.3076, 0], ["Si", "4i", 0.2204, 0, 0.4113], ["O", "2c", 0, 0, 0.5], ["O", "4i", 0.3852, 0, 0.716], ["O", "8j", 0.2363, 0.1521, 0.2193]], "relaxed_in": "r²SCAN", "starting_structure": "one between the relaxed Lu2Si2O7 and Sc2Si2O7, both begun in the structure of Lu2Si2O7, which is a measured one from the Crystallography Open Database"}, "values": {"band_gap_eV": 6.57, "band_gap_with_spin_orbit_eV": 6.49, "gap_type": null, "valence_top_at": "Γ", "conduction_bottom_at": "Γ", "bowing_at_this_x_eV": -0.04, "bowing_with_spin_orbit_eV": 0.06, "end_members_gaps_in_this_structure_eV": {"Lu2Si2O7": 6.54, "Sc2Si2O7": 6.39}, "mixing_energy_meV_per_atom": 1.3, "interaction_parameter_eV_per_shared_site": 0.082, "formation_energy_eV_per_atom": -3.479, "density_g_per_cm3": 5.98, "volume_Å3_per_atom": 12.43, "volume_above_vegards_law_percent": -0.1, "mean_nearest_neighbour_distances_Å": {"Lu–O": 2.22, "Sc–O": 2.14}}, "ground_state": {"method": "r²SCAN", "program": "dft", "energy_above_hull_meV_per_atom": 1}, "notes_on_the_results": {"notes": ["The direct and indirect gaps are too close to tell which is the smaller.", "The gap with spin–orbit coupling is HSE06's, less the 0.08 eV that the coupling takes from r²SCAN's gap in this cell.", "The bowing is of the gap at Γ, which is 6.54 eV in Lu2Si2O7 and 6.79 in Sc2Si2O7.", "The structure is the supercell's average, in Lu2Si2O7's symmetry, and the atoms lie up to 0.14 Å from its sites. A learned potential took the relaxation's first steps, and DFT finished it.", "The formation energy is relative to hcp Lu (ferromagnetic in r²SCAN, unlike the real metal; the moments lower that metal by about 25 meV per Lu atom), hcp Sc (ferromagnetic in r²SCAN, unlike the real metal; the moments lower that metal by about 40 meV per Sc atom), diamond Si and O₂ molecules."], "on_the_method": {"known_error": "In our tests on 19 crystals other than halides to which it gave over 6 eV, HSE06 missed the measured gap, mostly an edge of absorption, by 0.65 eV on average, and was usually too narrow."}}, "run_times": {"this_property": ["r²SCAN single point, 3 runs (11 atoms): from 6 s (75 k-points, spin-polarised) to 16 s (288 k-points) on 4 vCPUs, summing to 30 s.", "r²SCAN relaxation (11 atoms, 75 k-points, 5 steps): 9 s on 4 vCPUs (Intel Xeon 6975P-C).", "r²SCAN single point with band energies, 2 runs (11 atoms, 75 k-points): 8 s (bands at 5 k-points) and 14 s (bands at 114 k-points) on 4 vCPUs (Intel Xeon).", "The learned potential PET-MAD, first guess at the structure, which DFT may not use (11 atoms): 15 s on 4 vCPUs (AMD EPYC).", "r²SCAN single point, 3 runs (11 atoms): from 8 s (80 k-points) to 10 s (324 k-points) on 4 vCPUs (Intel Xeon), summing to 27 s.", "r²SCAN relaxation (11 atoms, 80 k-points, 4 steps): 8 s on 4 vCPUs (Intel Xeon).", "r²SCAN relaxation (110 atoms, 2×2×2 k-mesh, 4 steps): 66 s on 16 vCPUs (Intel Xeon).", "r²SCAN single point with band energies, 2 runs: 6 s (11 atoms, 80 k-points, bands at 145 k-points) and 19 s (110 atoms, 1 k-point, bands at 6 k-points) on 16 vCPUs (Intel Xeon).", "r²SCAN single point with band energies, 3 runs (11 atoms): from 5 s (80 k-points, bands at 11 k-points) to 6 s (10 k-points, bands at 5 k-points) on 4 vCPUs (Intel Xeon), summing to 16 s.", "The learned potential PET-MAD, relaxations of the shaken end members, with the choice of their supercell (110 atoms): 61 s on 4 vCPUs (Intel Xeon).", "HSE06 single point with band energies, 4 runs (11 atoms, bands at 5 k-points): from 9 s (36 k-points) to 16 s (10 k-points) on 16 vCPUs, summing to 46 s.", "icet and the learned potential PET-MAD, search for a special quasirandom structure, and its relaxation to start DFT from (110 atoms): 43 s on 4 vCPUs (Intel Xeon).", "r²SCAN+SOC single point with band energies, 2 runs (11 atoms, 10 k-points, bands at 5 k-points): 9 to 13 s each on 4 vCPUs (Intel Xeon).", "r²SCAN+SOC single point with band energies (110 atoms, 1 k-point, bands at 1 k-point): 67 s on 16 vCPUs (Intel Xeon).", "HSE06 single point with unfolded bands (110 atoms, 1 k-point, bands at 5 k-points): 28 min on 16 vCPUs (AMD EPYC).", "Together these used 8.6 vCPU-hours.", "Its runs, timed or not, include those on its pure end members."]}}